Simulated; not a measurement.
{"formula": "YPt10Bi", "space_group": "Pmmm", "property": "relaxed structure and formation energy", "method": {"name": "r²SCAN", "program": "dft", "known_error": "On alloys and other crystals with few anions or none in our tests, it missed measured formation enthalpies by 0.05 eV per atom and volumes by 1.5% on average. Its competing phases and elements may have used any of our builds. Put on one zero, their energies agreed within 0.13 meV per atom in nine of ten, but about one magnetic run in fifty ended in another state."}, "notes": ["A learned potential took the relaxation's first steps, and DFT finished it. No distortion of lower symmetry was looked for, except any that an order of spins or orbitals brings, so the crystal may be unstable against one.", "The values with spin–orbit coupling rest on a further run, with no atom moved. All the others leave it out. In our tests on four compounds of Pb, formation energies lay 0.12 eV per atom below measured enthalpies on average without the coupling, and 0.03 below with it.", "The hull is built from a list of measured and predicted phases of these elements, in the same method. Most of those were relaxed by a learned potential and then loosely by DFT, which in a few left the potential's cell as it was.", "In our tests the cohesive energies of 22 transition metals missed by 0.4 eV per atom on average, and a compound carries its elements' errors in proportion.", "Without spin–orbit coupling, which lowers free atoms of Tl, Pb, Bi and Po, the cohesive energy is too high.", "The states at the Fermi level are averaged over about 0.1 eV.", "A label such as Pt1 counts that element's sites, in the structure's order.", "The formation energy is relative to hcp Y (ferromagnetic in r²SCAN, unlike the real metal; the moments lower that metal by about 40 meV per Y atom), fcc Pt and rhombohedral Bi.", "Our list of phases has no other structure of this formula, so none was compared."], "values": {"formation_energy_eV_per_atom": -0.368, "energy_above_hull_meV_per_atom": 48, "cohesive_energy_eV_per_atom": 5.64, "band_gap_eV": 0.0, "states_at_fermi_level_per_eV_per_atom": 0.68, "unenhanced_sommerfeld_coefficient_mJ_per_K2_per_mol_of_atoms": 1.6, "density_g_per_cm3": 17.12, "volume_Å3_per_atom": 18.18, "magnetic_order": "none", "formation_energy_with_spin_orbit_eV_per_atom": -0.321, "band_gap_with_spin_orbit_eV": 0.0, "states_at_fermi_level_with_spin_orbit_per_eV_per_atom": 0.69, "dimensions_of_bonding": 3, "is_polar": false, "nearest_neighbours_Å": {"Pt–Pt": 2.63, "Pt–Bi": 3.06, "Y–Pt": 3.07}, "neighbours": {"Y": "18 Pt (6 at 3.07, 8 at 3.43 and 4 at 3.47 Å)", "Pt1": "8 Pt (4 at 2.69 and 4 at 2.70 Å) and 4 Bi at 3.47 Å [distorted icosahedron]", "Pt2": "8 Pt (4 at 2.63 and 4 at 2.71 Å) and 4 Y at 3.47 Å [icosahedron]", "Pt3": "9 Pt (6 at 2.70 to 2.71 and 3 at 3.06 to 3.07 Å), 2 Bi at 3.07 Å and 1 Y at 3.07 Å", "Pt4": "9 Pt (6 at 2.70 to 2.71 and 3 at 3.07 to 3.08 Å), 1 Bi at 3.06 Å and 2 Y at 3.07 Å", "Pt5": "8 Pt at 2.63 to 2.71 Å, 2 Y at 3.43 Å and 2 Bi at 3.50 Å [distorted icosahedron]", "Bi": "18 Pt (6 at 3.06 to 3.07 and 12 at 3.47 to 3.50 Å)"}, "lowest_mixture_of_other_formulas": [{"formula": "YPt5", "space_group": "P6/mmm", "share_of_atoms": 0.5, "formation_energy_eV_per_atom": -0.741, "structure_is_by_analogy": true}, {"formula": "Pt", "share_of_atoms": 0.333}, {"formula": "PtBi", "space_group": "P6_3/mmc", "share_of_atoms": 0.167, "formation_energy_eV_per_atom": -0.277, "structure_is_from": "the Materials Project"}], "energy_above_that_mixture_meV_per_atom": 48}, "structure": {"cell": {"a": 4.454, "b": 5.321, "c": 9.202}, "sites": [["Y", "1a", 0, 0, 0], ["Pt", "1d", 0.5, 0, 0.5], ["Pt", "1f", 0.5, 0.5, 0], ["Pt", "2q", 0, 0, 0.334], ["Pt", "2r", 0, 0.5, 0.1672], ["Pt", "4v", 0.5, 0.2468, 0.2453], ["Bi", "1g", 0, 0.5, 0.5]], "relaxed_in": "r²SCAN", "before_relaxation": {"source": "a calculated one from the Alexandria database", "space_group": "Pmmm", "cell": {"a": 4.486, "b": 5.384, "c": 9.25}, "sites": [["Y", "1a", 0, 0, 0], ["Pt", "1d", 0.5, 0, 0.5], ["Pt", "1f", 0.5, 0.5, 0], ["Pt", "2q", 0, 0, 0.3337], ["Pt", "2r", 0, 0.5, 0.1672], ["Pt", "4v", 0.5, 0.2468, 0.2456], ["Bi", "1g", 0, 0.5, 0.5]]}}, "notes_on_the_results": {"notes": ["No lower state came from starting with parallel spins."]}, "run_times": {"relaxation_and_ground_state": ["The learned potential PET-MAD, first guess at the structure, which DFT may not use (12 atoms): 10 s on 4 vCPUs (AMD EPYC).", "r²SCAN single point, 5 runs (12 atoms): from 18 s (144 k-points, light settings) to 44 s (392 k-points) on 4 vCPUs (Intel Xeon), summing to 2.5 min.", "r²SCAN relaxation (12 atoms, 180 k-points, 5 steps): 18 s on 16 vCPUs (Intel Xeon).", "r²SCAN single point with band energies (12 atoms, 210 k-points, bands at 195 k-points): 15 s on 16 vCPUs (AMD EPYC).", "r²SCAN single point with density of states (12 atoms, 108 k-points, 864-point k-mesh for the density of states): 9 s on 16 vCPUs (AMD EPYC).", "r²SCAN+SOC single point with density of states (12 atoms, 108 k-points, 864-point k-mesh for the density of states): 58 s on 16 vCPUs (Intel Xeon).", "Together these used 37 vCPU-minutes."]}}